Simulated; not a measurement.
{"formula": "Ba6Y2Al4O15", "space_group": "P2/c", "property": "electric field gradients and quadrupole couplings", "method": {"name": "r²SCAN", "program": "dft", "known_error": "In our tests on 74 crystals, 83 quadrupole couplings of various elements lay typically 10% from the measured ones, and within 25% four times in five, though small ones can be far off."}, "notes": ["The gradients are for atoms at rest. Vzz is the tensor's principal value of largest size. A coupling is the size of eQVzz/h, for the isotope's tabulated quadrupole moment Q (Stone, IAEA, INDC(NDS)-0833, 2021). A site's number counts its element's sites in the structure's order.", "The remaining notes are on the crystal's structure and ground state.", "The gap in r²SCAN is typically 20 to 30% too narrow, by our tests."], "caution": "Some of these results are doubtful; see the notes after them.", "values": {"sites": {"Ba1": {"Vzz_1e21_V_per_m2": -14.8, "asymmetry": 0.79, "isotope": "137Ba", "quadrupole_coupling_size_MHz": 84.7, "highest_NQR_line_MHz": 46.6}, "Ba2": {"Vzz_1e21_V_per_m2": 11.7, "asymmetry": 0.61, "isotope": "137Ba", "quadrupole_coupling_size_MHz": 66.9, "highest_NQR_line_MHz": 35.4}, "Ba3": {"Vzz_1e21_V_per_m2": -2.35, "asymmetry": 0.85, "isotope": "137Ba", "quadrupole_coupling_size_MHz": 13.4, "highest_NQR_line_MHz": 7.45}, "Ba4": {"Vzz_1e21_V_per_m2": -9.48, "asymmetry": 0.2, "isotope": "137Ba", "quadrupole_coupling_size_MHz": 54.1, "highest_NQR_line_MHz": 27.2}, "Y": {"Vzz_1e21_V_per_m2": 6.71, "asymmetry": 0.68}, "Al1": {"Vzz_1e21_V_per_m2": -2.41, "asymmetry": 0.37, "Vzz_axis": "at 18° to its shortest bond (to O)", "isotope": "27Al", "quadrupole_coupling_size_MHz": 8.55, "highest_NQR_line_MHz": 2.5}, "Al2": {"Vzz_1e21_V_per_m2": -1.76, "asymmetry": 0.59, "Vzz_axis": "at 27° to its shortest bond (to O)", "isotope": "27Al", "quadrupole_coupling_size_MHz": 6.24, "highest_NQR_line_MHz": 1.77}, "O1": {"Vzz_1e21_V_per_m2": 2.15, "asymmetry": 0.01, "isotope": "17O", "quadrupole_coupling_size_MHz": 1.33, "highest_NQR_line_MHz": 0.399}, "O2": {"Vzz_1e21_V_per_m2": 2.54, "asymmetry": 0.67, "isotope": "17O", "quadrupole_coupling_size_MHz": 1.57, "highest_NQR_line_MHz": 0.438}, "O3": {"Vzz_1e21_V_per_m2": -0.56, "asymmetry": 0.84, "isotope": "17O", "quadrupole_coupling_size_MHz": 0.346, "highest_NQR_line_MHz": 0.094}, "O4": {"Vzz_1e21_V_per_m2": -1.06, "asymmetry": 0.91, "isotope": "17O", "quadrupole_coupling_size_MHz": 0.654, "highest_NQR_line_MHz": 0.176}, "O5": {"Vzz_1e21_V_per_m2": 0.9, "asymmetry": 0.26, "isotope": "17O", "quadrupole_coupling_size_MHz": 0.559, "highest_NQR_line_MHz": 0.165}, "O6": {"Vzz_1e21_V_per_m2": -1.59, "asymmetry": 0.47, "isotope": "17O", "quadrupole_coupling_size_MHz": 0.982, "highest_NQR_line_MHz": 0.283}, "O7": {"Vzz_1e21_V_per_m2": 1.6, "asymmetry": 0.94, "isotope": "17O", "quadrupole_coupling_size_MHz": 0.99, "highest_NQR_line_MHz": 0.264}, "O8": {"Vzz_1e21_V_per_m2": 2.26, "asymmetry": 0.09, "isotope": "17O", "quadrupole_coupling_size_MHz": 1.4, "highest_NQR_line_MHz": 0.418}}}, "structure": {"cell": {"a": 7.841, "b": 5.906, "c": 18.361, "beta": 91.6}, "sites": [["Ba", "2e", 0, 0.2281, 0.25], ["Ba", "2f", 0.5, 0.1796, 0.25], ["Ba", "4g", 0.0295, 0.2482, 0.5902], ["Ba", "4g", 0.4983, 0.2551, 0.5822], ["Y", "4g", 0.2469, 0.2491, 0.4107], ["Al", "4g", 0.2215, 0.2668, 0.7679], ["Al", "4g", 0.2471, 0.2475, 0.0562], ["O", "2e", 0, 0.7107, 0.25], ["O", "4g", 0.0567, 0.262, 0.1068], ["O", "4g", 0.2344, -0.0014, 0.0019], ["O", "4g", 0.2356, 0.4832, 0.9953], ["O", "4g", 0.2452, 0.0454, 0.833], ["O", "4g", 0.2711, 0.4764, 0.312], ["O", "4g", 0.3098, 0.1811, 0.6872], ["O", "4g", 0.4602, 0.2531, 0.092]], "relaxed_in": "r²SCAN", "starting_structure": "a calculated one from the Materials Project"}, "ground_state": {"method": "r²SCAN", "program": "dft", "energy_above_hull_meV_per_atom": 0, "magnetic_order": "none"}, "notes_on_the_results": {"notes": ["By Löwdin's projections, Al1's p orbital along the axis of Vzz holds 0.46 electrons, and the two across it 0.43 each on average; Al2's p orbital along the axis of Vzz holds 0.46 electrons, and the two across it 0.43 each on average. These counts move charge from anions to cations, so they compare only between sites with like neighbours, and to about 0.03 electron. In our tests an imbalance of under 0.2 electron followed the gradient poorly.", "Where the asymmetry is near 1, Vzz's sign and axis say little."]}, "run_times": {"this_property": ["r²SCAN single point with electric field gradients (54 atoms, 48 k-points): 28 s on 16 vCPUs (AMD EPYC).", "r²SCAN single point (54 atoms, 48 k-points): 56 s on 16 vCPUs (AMD EPYC).", "Together these used 22 vCPU-minutes."]}}